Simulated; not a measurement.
{"formula": "MgCu6Ge2", "space_group": "P4/mmm", "property": "Bader charges", "method": {"name": "r²SCAN, with Bader's analysis of the density", "program": "our DFT code", "known_error": "In our tests on over 100 crystals, our DFT code's and VASP's mean charges of an element differed by 0.01 e in the median, and by about 0.3 e at most, in perchlorates, where our DFT code's match a calculation with all the electrons."}, "notes": ["Sites are numbered by element in the order of the structure's list, and are given only where an element's atoms differ by 0.05 e or more.", "A Bader charge is not an oxidation state: in a salt it's usually smaller, and in an alloy it also counts how the atoms share the space.", "Our own script averages the atoms' charges, and gives any maximum of the density on a bond between two like atoms of a non-metal or metalloid to those atoms.", "Electrons between the atoms, as in an electride, count as an atom's unless the density has a maximum there."], "structure": {"cell": {"a": 3.978, "c": 8.03}, "sites": [["Mg", "1a", 0, 0, 0], ["Cu", "1b", 0, 0, 0.5], ["Cu", "1d", 0.5, 0.5, 0.5], ["Cu", "4i", 0, 0.5, 0.3135], ["Ge", "2h", 0.5, 0.5, 0.1502]], "relaxed_in": "r²SCAN", "starting_structure": "a calculated one from the Alexandria database"}, "values": {"mean_charges_e": {"Mg": 1.64, "Cu": -0.06, "Ge": -0.64}, "charges_of_unlike_sites_e": {"Cu1": -0.04, "Cu2": 0.02, "Cu3": -0.08}, "mean_basin_volumes_Å3": {"Mg": 6.9, "Cu": 12.9, "Ge": 21.4}}, "ground_state": {"method": "r²SCAN", "program": "our DFT code", "energy_above_hull_meV_per_atom": 100, "magnetic_order": "none"}, "run_times": {"this_property": ["Our DFT code, r²SCAN single point with Bader charges (9 atoms, 648 k-points): 47 s on 4 vCPUs (Intel Xeon)."]}}